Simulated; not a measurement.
{"formula": "Sr2BN2Cl", "space_group": "Pnma", "property": "surface energy and band edges", "of": {"face": "(1 0 0)", "termination": "Cl, with Sr at 0.31 Å beneath it as cut"}, "method": {"name": "r²SCAN on a slab, with HSE06 for the band edges that are marked so", "program": "dft", "known_error": "In our tests on ten faces, ionisation energies were on average 0.4 eV off in HSE06 and 0.8 in r²SCAN, and up to 1.1 and 1.7 too low (MgO), and seven faces' affinities 0.3 and 0.4 eV off on average, and up to 0.9 and 1.2; the surface energy is untested."}, "notes": ["The band edges are the crystal's own, and leave out the face's states in the gap.", "The cut breaks 5.2 Sr–Cl (3.00 Å) and 5.2 Sr–N (2.72 Å) bonds per nm², for the two new faces together.", "The slab is bare and stoichiometric. A learned potential (PET-OMat) chose its cut and starting positions, from which r²SCAN relaxed it, with its middle held. A reconstruction may have been missed.", "The remaining notes are on the crystal's structure and ground state.", "The gap in r²SCAN is typically 20 to 30% too narrow, by our tests."], "caution": "Some of these results are doubtful; see the notes after them.", "structure": {"cell": {"a": 12.43, "b": 4.177, "c": 9.222}, "sites": [["Sr", "4c", 0.0876, 0.25, 0.1171], ["Sr", "4c", 0.1703, 0.25, 0.5596], ["B", "4c", 0.3338, 0.25, 0.3285], ["N", "4c", 0.2856, 0.25, 0.199], ["N", "4c", 0.3773, 0.25, 0.4624], ["Cl", "4c", 0.4376, 0.25, 0.8549]], "relaxed_in": "r²SCAN", "starting_structure": "a measured one from the Crystallography Open Database", "slab": {"atoms": 48, "thickness_A": 24.9, "surface_cell": {"a": 4.18, "b": 9.22, "gamma": 90.0}}}, "values": {"surface_energy_J_per_m2": 0.35, "ionisation_energy_eV": 4.23, "electron_affinity_eV": 1.01, "ionisation_energy_hse06_eV": 4.73, "electron_affinity_hse06_eV": 0.84, "gap_at_face_eV": 3.03, "empty_surface_states_below_conduction_bottom_eV": 0.19, "tensile_surface_stress_averaged_over_directions_N_per_m": 1.0, "outer_atoms_move_out_from_slab_middle_A": {"Cl": 0.29}}, "ground_state": {"method": "r²SCAN", "program": "dft", "energy_above_hull_meV_per_atom": 0, "magnetic_order": "none"}, "notes_on_the_results": {"notes": ["The lowest of the face's empty states lies only 1.20 eV under the vacuum level, and so may reach well outside the face."]}, "run_times": {"this_property": ["The learned potential PET-OMat, first guess at the structure, which DFT may not use (24 atoms): 9 s on 4 vCPUs (AMD EPYC).", "The learned potential PET-OMat, screening and relaxations of candidate slabs, 3 runs (at most 128 atoms): from 3.5 min (1 face) to 12 min (12 faces) on 16 vCPUs, summing to 20 min.", "r²SCAN relaxation in a fixed cell (24 atoms, 8 k-points, cell with vacuum, 5 steps): 31 s on 4 vCPUs (Intel Xeon 6975P-C).", "r²SCAN single point, 2 runs (24 atoms): 25 s (30 k-points) and 34 s (15 k-points, cell with vacuum) on 4 vCPUs (Intel Xeon).", "r²SCAN relaxation in a fixed cell, 5 runs (cell with vacuum): from 30 s (48 atoms, 4 k-points, 5 steps) to 1.7 min (48 atoms, 8 k-points, 16 steps) on 16 vCPUs (AMD EPYC), summing to 4.7 min.", "r²SCAN single point, 5 runs (cell with vacuum): from 18 s (48 atoms, 5 k-points) to 37 s (72 atoms, 10 k-points) on 16 vCPUs (AMD EPYC), summing to 1.9 min.", "r²SCAN single point, 5 runs: from 12 s (24 atoms, 6 k-points, cell with vacuum) to 32 s (48 atoms, 3 k-points, cell with vacuum) on 4 vCPUs (AMD EPYC), summing to 1.8 min.", "r²SCAN single point with band energies, 3 runs (cell with vacuum): from 50 s (48 atoms, 15 k-points, bands at 21 k-points) to 80 s (72 atoms, 10 k-points, bands at 21 k-points) on 16 vCPUs (AMD EPYC), summing to 3.3 min.", "r²SCAN single point with band energies, 2 runs (24 atoms, bands at 1 k-point): 15 s (12 k-points) and 16 s (20 k-points) on 4 vCPUs (AMD EPYC).", "HSE06 single point with band energies (24 atoms, 12 k-points, bands at 1 k-point): 16 s on 16 vCPUs (AMD EPYC).", "HSE06 single point, 3 runs (cell with vacuum): from 23 s (24 atoms, 6 k-points) to 78 s (48 atoms, 3 k-points) on 16 vCPUs (AMD EPYC), summing to 2.6 min.", "Together these used 9.0 vCPU-hours.", "These runs were for 3 cuts of its faces together."]}}